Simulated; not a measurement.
{"formula": "P2Se5", "space_group": "P2_1/c", "property": "the gap in a hybrid made for molecules, with unscreened exchange at long range", "method": {"name": "a long-range corrected hybrid, starting from the crystal as relaxed in r²SCAN+rVV10", "program": "dft", "settings": {"hybrid": "CAM-B3LYP"}, "run_in": "CAM-B3LYP", "as_run": ["The DFT code calculated the crystal as relaxed in r²SCAN+rVV10, with no atom moved, in CAM-B3LYP, which has 19% exact exchange at short range and 65% at long range, with parameters fitted to molecules."], "in_general": "CAM-B3LYP (Yanai et al., 2004) and LC-ωPBE (Vydrov and Scuseria, 2006) lack a crystal's screening. Spin–orbit coupling and zero-point motion are left out. Allowing for those, in our tests CAM-B3LYP's gaps were 1 to 3 eV too wide in semiconductors and main-group oxides, and LC-ωPBE's 4 to 5, reaching 5 and 7 with partly filled d shells. CAM-B3LYP was within about 1 eV in alkali halides and alkaline-earth fluorides. The DFT code gives the levels and the moments. Our own scripts find the band edges, taking levels between the k-mesh's points from a like hybrid of shorter range."}, "notes": ["The DFT code calculated the crystal as relaxed in r²SCAN+rVV10, with no atom moved, in CAM-B3LYP, which has 19% exact exchange at short range and 65% at long range, with parameters fitted to molecules."], "values": {"band_gap_by_CAM-B3LYP_in_eV": 4.79}, "structure": {"cell": {"a": 6.954, "b": 20.427, "c": 5.768, "beta": 113.88}, "sites": [["P", "4e", 0.2228, 0.0475, 0.2989], ["P", "4e", 0.2289, 0.1661, 0.7131], ["Se", "4e", 0.0563, 0.692, 0.1417], ["Se", "4e", 0.0667, 0.6058, 0.432], ["Se", "4e", 0.2303, 0.055, 0.693], ["Se", "4e", 0.4906, 0.6916, 0.872], ["Se", "4e", 0.4885, 0.6053, 0.157]], "relaxed_in": "r²SCAN+rVV10", "starting_structure": "a measured one from the Crystallography Open Database"}, "notes_on_the_results": {"notes": ["Band gap (CAM-B3LYP): 4.79 eV, direct, at a point near k = (0, 0, 0.45). r²SCAN+rVV10's own gap is 1.34 eV, and its least direct gap is 1.35 eV. Here k is in the reciprocal axes of the conventional cell."]}, "run_times": {"this_calculation": ["CAM-B3LYP single point (28 atoms, 12 k-points): 2.2 min on 32 vCPUs (AMD EPYC).", "The DFT code, double-range-separated hybrid single point with band energies (28 atoms, 12 k-points, bands at 11 k-points): 7.5 min on 32 vCPUs (AMD EPYC).", "Together these used 5.1 vCPU-hours."]}}